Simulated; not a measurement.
{"formula": "Cd2(BO3)F", "space_group": "Pnma", "property": "relaxed structure and formation energy", "method": {"name": "r²SCAN", "program": "dft", "known_error": "On oxides and halides in our tests, it missed measured formation enthalpies by 0.07 eV per atom and volumes by 1% on average. Its competing phases and elements may have used any of our builds. Put on one zero, their energies agreed within 0.13 meV per atom in nine of ten, but about one magnetic run in fifty ended in another state."}, "notes": ["A learned potential took the relaxation's first steps, and DFT finished it. No distortion of lower symmetry was looked for, except any that an order of spins or orbitals brings, so the crystal may be unstable against one.", "The hull is built from a list of measured and predicted phases of these elements, in the same method. Most of those were relaxed by a learned potential and then loosely by DFT, which in a few left the potential's cell as it was.", "A label such as Cd1 counts that element's sites, in the structure's order.", "Our list of phases has no other structure of this formula, so none was compared.", "The gap of an oxide of Zn, Cd, In or tetravalent Sn in r²SCAN is often half the real one."], "structure": {"cell": {"a": 10.162, "b": 3.485, "c": 9.778}, "sites": [["Cd", "4c", 0.0855, 0.25, 0.1739], ["Cd", "4c", 0.1371, 0.25, 0.582], ["B", "4c", 0.1882, 0.25, 0.8689], ["O", "4c", 0.0549, 0.25, 0.8433], ["O", "4c", 0.2343, 0.25, 0.0025], ["O", "4c", 0.2749, 0.25, 0.7597], ["F", "4c", 0.0074, 0.25, 0.3932]], "relaxed_in": "r²SCAN", "before_relaxation": {"source": "a guess, made by putting other elements into another crystal's structure, and relaxing or resizing it with learned potentials", "space_group": "Pnma", "cell": {"a": 10.135, "b": 3.487, "c": 9.816}, "sites": [["Cd", "4c", 0.088, 0.25, 0.174], ["Cd", "4c", 0.1383, 0.25, 0.5782], ["B", "4c", 0.1849, 0.25, 0.8682], ["O", "4c", 0.0512, 0.25, 0.8462], ["O", "4c", 0.2342, 0.25, 0.0003], ["O", "4c", 0.2712, 0.25, 0.7583], ["F", "4c", 0.0062, 0.25, 0.3922]]}}, "values": {"formation_energy_eV_per_atom": -2.058, "energy_above_hull_meV_per_atom": 0, "cohesive_energy_eV_per_atom": 4.59, "band_gap_eV": 2.31, "gap_is_direct": true, "least_direct_gap_eV": 2.31, "density_g_per_cm3": 5.8, "volume_Å3_per_atom": 12.37, "magnetic_order": "none", "dimensions_of_bonding": 3, "is_polar": false, "nearest_neighbours_Å": {"B–O": 1.38, "Cd–O": 2.23, "Cd–F": 2.27}, "neighbours": {"Cd1": "5 O (3 at 2.26 and 2 at 2.40 Å) and 1 F at 2.29 Å [CdO₅F octahedron, angles 81 to 112°]", "Cd2": "4 O (1 at 2.23, 2 at 2.31 and 1 at 2.69 Å) and 3 F (1 at 2.27 and 2 at 2.29 Å)", "B": "3 O (2 at 1.38 and 1 at 1.39 Å)", "O1": "1 B at 1.38 Å and 3 Cd (2 at 2.26 and 1 at 2.69 Å)", "O2 and O3": "1 B at 1.38 to 1.39 Å and 3 Cd at 2.23 to 2.40 Å", "F": "4 Cd (1 at 2.27 and 3 at 2.29 Å)"}, "shortest_distances_of_other_pairs_Å": {"Cd–B": 2.85, "Cd–Cd": 3.43}, "lowest_mixture_of_other_formulas": [{"formula": "Cd5(BO3)3F", "space_group": "Cm", "share_of_atoms": 0.857, "formation_energy_eV_per_atom": -1.974}, {"formula": "CdF2", "space_group": "Fm-3m", "share_of_atoms": 0.143, "formation_energy_eV_per_atom": -2.495, "structure_is_from": "the Materials Project"}], "energy_above_that_mixture_meV_per_atom": -10}, "notes_on_the_results": {"notes": ["Through its 5 O and 1 F, Cd1 shares edges with 6 Cd, and corners with 1 Cd (Cd–F–Cd 124°) and 5 B. Through its 4 O and 3 F, Cd2 shares edges with 8 Cd and 1 B, and corners with 1 Cd and 2 B. Through its 3 O, B shares an edge with 1 Cd, and corners with 7 Cd.", "The formation energy is relative to hcp Cd, α-rhombohedral B, O₂ molecules and F₂ molecules.", "The relaxed crystal is itself among the listed phases, one built by analogy with a form of Mg₂BO₃F.", "No moments survive from a start with parallel spins.", "The band gap is direct, at Γ."]}, "run_times": {"relaxation_and_ground_state": ["The learned potential PET-MAD, first guess at the structure, which DFT may not use (28 atoms): 9 s on 4 vCPUs (AMD EPYC).", "r²SCAN single point (28 atoms, 32 k-points, spin-polarised): 39 s on 4 vCPUs (Intel Xeon).", "r²SCAN single point (28 atoms, 108 k-points): 25 s on 16 vCPUs (Intel Xeon).", "r²SCAN relaxation (28 atoms, 32 k-points, 6 steps): 19 s on 16 vCPUs (Intel Xeon).", "r²SCAN single point with band energies (28 atoms, 32 k-points, bands at 66 k-points): 25 s on 16 vCPUs (Intel Xeon).", "r²SCAN single point with band energies (28 atoms, 32 k-points, bands at 4 k-points): 26 s on 4 vCPUs (Intel Xeon).", "Together these used 23 vCPU-minutes."]}}